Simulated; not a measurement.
{"formula": "Au7Al3", "space_group": "P6_3mc", "property": "relaxed structure and formation energy", "method": {"name": "r²SCAN", "program": "our DFT code", "known_error": "On alloys and other crystals with few anions or none in our tests, it missed measured formation enthalpies by 0.05 eV per atom and volumes by 1.5% on average. Its competing phases and elements may have used any of our builds. Put on one zero, their energies agreed within 0.13 meV per atom in nine of ten, but about one magnetic run in fifty ended in another state."}, "notes": ["A learned potential took the relaxation's first steps, and DFT finished it. No distortion of lower symmetry was looked for, except any that an order of spins or orbitals brings, so the crystal may be unstable against one.", "The values with spin–orbit coupling rest on a further run, with no atom moved. All the others leave it out. In our tests on six compounds, our DFT code and VASP differed by 0.01 eV per atom on average in the coupling's effect on the formation energy.", "The hull is built from a list of measured and predicted phases of these elements, in the same method. Most of those were relaxed by a learned potential and then loosely by DFT, which in a few left the potential's cell as it was.", "In our tests the cohesive energies of 22 transition metals missed by 0.4 eV per atom on average, and a compound carries its elements' errors in proportion.", "The states at the Fermi level are averaged over about 0.1 eV.", "A label such as Au1 counts that element's sites, in the structure's order.", "The formation energy is relative to fcc Au and fcc Al.", "Our list of phases has no other structure of this formula, so none was compared."], "values": {"formation_energy_eV_per_atom": -0.275, "energy_above_hull_meV_per_atom": 21, "cohesive_energy_eV_per_atom": 3.75, "band_gap_eV": 0.0, "states_at_fermi_level_per_eV_per_atom": 0.3, "unenhanced_sommerfeld_coefficient_mJ_per_K2_per_mol_of_atoms": 0.72, "density_g_per_cm3": 13.73, "volume_Å3_per_atom": 17.66, "magnetic_order": "none", "formation_energy_with_spin_orbit_eV_per_atom": -0.29, "band_gap_with_spin_orbit_eV": 0.0, "states_at_fermi_level_with_spin_orbit_per_eV_per_atom": 0.31, "dimensions_of_bonding": 3, "is_polar": true, "nearest_neighbours_Å": {"Au–Al": 2.58}, "neighbours": {"Au1": "3 Al at 2.58 Å and 6 Au (3 at 2.87 and 3 at 3.00 Å)", "Au2": "3 Al (1 at 2.60 and 2 at 2.67 Å) and 8 Au (2 at 2.79, 2 at 2.81 and 4 at 3.35 Å)", "Au3": "4 Al (2 at 2.71 and 2 at 2.72 Å) and 8 Au at 2.81 to 3.34 Å", "Al": "8 Au at 2.58 to 2.72 Å"}, "shortest_distances_of_other_pairs_Å": {"Al–Al": 3.19}, "lowest_mixture_of_other_formulas": [{"formula": "Au8Al3", "space_group": "R-3c", "share_of_atoms": 0.7, "formation_energy_eV_per_atom": -0.274, "structure_is_from": "the Materials Project"}, {"formula": "Au7Al4", "space_group": "P2_1/m", "share_of_atoms": 0.3, "formation_energy_eV_per_atom": -0.349, "structure_is_from": "our own calculations"}], "energy_above_that_mixture_meV_per_atom": 21}, "structure": {"cell": {"a": 8.333, "c": 5.873}, "sites": [["Au", "2b", "1/3", "2/3", 0], ["Au", "6c", 0.1114, 0.8886, 0.3144], ["Au", "6c", 0.4669, 0.5331, 0.362], ["Al", "6c", 0.2058, 0.7942, 0.6925]], "relaxed_in": "r²SCAN", "before_relaxation": {"source": "a calculated one from the Alexandria database", "space_group": "P6_3mc", "cell": {"a": 8.563, "c": 5.675}, "sites": [["Au", "2b", "1/3", "2/3", 0], ["Au", "6c", 0.1116, 0.8884, 0.2954], ["Au", "6c", 0.4697, 0.5303, 0.3581], ["Al", "6c", 0.2048, 0.7952, 0.6884]]}}, "notes_on_the_results": {"notes": ["The relaxed crystal is itself among the listed phases, one from Alexandria.", "No lower state came from starting with parallel spins."]}, "run_times": {"relaxation_and_ground_state": ["The learned potential PET-MAD, first guess at the structure, which DFT may not use (20 atoms): 13 s on 4 vCPUs (AMD EPYC).", "Our DFT code, r²SCAN single point, 2 runs (20 atoms): 38 s (150 k-points, light settings) and 44 s (36 k-points, spin-polarised) on 4 vCPUs (Intel Xeon).", "Our DFT code, r²SCAN single point, 3 runs (20 atoms): from 9 s (150 k-points, spin-polarised, light settings) to 11 s (324 k-points) on 16 vCPUs (AMD EPYC), summing to 29 s.", "Our DFT code, r²SCAN relaxation, 2 runs (20 atoms, 5 steps): 12 s (175 k-points) and 22 s (324 k-points) on 16 vCPUs (AMD EPYC).", "Our DFT code, r²SCAN single point with band energies (20 atoms, 175 k-points, bands at 78 k-points): 28 s on 16 vCPUs (Intel Xeon).", "Our DFT code, r²SCAN single point with density of states (20 atoms, 80 k-points, 640-point k-mesh for the density of states): 10 s on 16 vCPUs (AMD EPYC).", "Our DFT code, r²SCAN+SOC single point with density of states (20 atoms, 80 k-points, 640-point k-mesh for the density of states): 45 s on 16 vCPUs (AMD EPYC).", "Together these used 45 vCPU-minutes."]}}